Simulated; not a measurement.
{"formula": "Ba6P3S", "space_group": "P2_1/c", "property": "electric field gradients and quadrupole couplings", "method": {"name": "r²SCAN+rVV10", "program": "dft", "known_error": "In our tests on 74 crystals, none a known magnet or with a U, 83 quadrupole couplings lay typically 10% from the measured ones, but small ones can be far off, and in four salts with nearly degenerate d orbitals Fe's Mössbauer splittings were mostly 1.6 to 3 times too large."}, "notes": ["The gradients are for atoms at rest. Vzz is the tensor's principal value of largest size. A coupling is the size of eQVzz/h, for the isotope's tabulated quadrupole moment Q (Stone, IAEA, INDC(NDS)-0833, 2021). A site's number counts its element's sites in the structure's order.", "The gradients are those of the magnetic state, whose order, uneven filling of the orbitals or slight distortion can give a site a gradient or an asymmetry that the structure's symmetry forbids. Where it makes a site's atoms differ, the largest is given. An NQR line leaves out the hyperfine field of that order, which would split it.", "The remaining notes are on the crystal's structure and ground state.", "r²SCAN+rVV10 can give a metal moments that are too large, or that the real one lacks, and can choose the wrong order."], "caution": "Some of these results are doubtful; see the notes after them.", "values": {"sites": {"Ba1": {"Vzz_1e21_V_per_m2": 16.6, "asymmetry": 0.4, "isotope": "137Ba", "quadrupole_coupling_size_MHz": 94.8, "highest_NQR_line_MHz": 48.6}, "Ba2": {"Vzz_1e21_V_per_m2": -17.2, "asymmetry": 0.35, "isotope": "137Ba", "quadrupole_coupling_size_MHz": 98.3, "highest_NQR_line_MHz": 50.2}, "Ba3": {"Vzz_1e21_V_per_m2": -13.4, "asymmetry": 0.36, "isotope": "137Ba", "quadrupole_coupling_size_MHz": 76.5, "highest_NQR_line_MHz": 39.1}, "P1": {"Vzz_1e21_V_per_m2": 2.34, "asymmetry": 0.41}, "P2": {"Vzz_1e21_V_per_m2": -1.86, "asymmetry": 1.0}, "S": {"Vzz_1e21_V_per_m2": 1.94, "asymmetry": 0.71, "Vzz_axis": "at 65° to its shortest bond (to Ba)", "isotope": "33S", "quadrupole_coupling_size_MHz": 3.26, "highest_NQR_line_MHz": 1.76}}}, "structure": {"cell": {"a": 7.668, "b": 8.525, "c": 13.674, "beta": 122.91}, "sites": [["Ba", "4e", 0.0908, 0.0632, 0.2499], ["Ba", "4e", 0.264, 0.6895, 0.0828], ["Ba", "4e", 0.4011, 0.1852, 0.0803], ["P", "2a", 0, 0, 0], ["P", "4e", 0.3022, 0.0994, 0.7521], ["S", "2d", 0.5, 0, 0.5]], "relaxed_in": "r²SCAN+rVV10", "starting_structure": "a calculated one from the Alexandria database"}, "ground_state": {"method": "r²SCAN+rVV10", "program": "dft", "energy_above_hull_meV_per_atom": 108, "magnetic_order": "ferromagnetic", "kind_of_order_is_decided_in_this_method": false}, "notes_on_the_results": {"notes": ["At S, a coarser mesh of k-points changes the gradient by 21%.", "By Löwdin's projections, S's p orbital along the axis of Vzz holds 1.59 electrons, and the two across it 1.61 each on average. These counts move charge from anions to cations, so they compare only between sites with like neighbours, and to about 0.03 electron. In our tests an imbalance of under 0.2 electron followed the gradient poorly.", "At Ba1, Ba2, Ba3, P1 and P2, a coarser mesh of k-points may change the gradient by up to a quarter, or by 0.04 × 10²¹ V/m² where it is small.", "Where the asymmetry is near 1, Vzz's sign and axis say little.", "The remaining notes are on the crystal's structure and ground state.", "The magnetic order is undecided, since a rougher run with opposed spins, which are slight within the atomic spheres, ended near or below parallel spins and wasn't followed up."]}, "run_times": {"this_property": ["r²SCAN+rVV10 single point with electric field gradients, 2 runs (20 atoms, spin-polarised): 1.8 min (120 k-points) and 3.5 min (240 k-points) on 16 vCPUs (AMD EPYC).", "r²SCAN+rVV10 single point (20 atoms, 120 k-points, spin-polarised): 1.8 min on 16 vCPUs (AMD EPYC).", "Together these used 1.9 vCPU-hours."]}}